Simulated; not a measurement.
{"formula": "Mg2MnCr3S8", "space_group": "R-3m", "property": "Bader charges", "method": {"name": "r²SCAN, with Bader's analysis of the density", "program": "our DFT code", "known_error": "In our tests on over 100 crystals, our DFT code's and VASP's mean charges of an element differed by 0.01 e in the median, and by about 0.3 e at most, in perchlorates, where our DFT code's match a calculation with all the electrons."}, "notes": ["A Bader charge is not an oxidation state: in a salt it's usually smaller, and in an alloy it also counts how the atoms share the space.", "Our own script averages the atoms' charges, and gives any maximum of the density on a bond between two like atoms of a non-metal or metalloid to those atoms.", "Electrons between the atoms, as in an electride, count as an atom's unless the density has a maximum there.", "The remaining notes are on the crystal's structure and ground state.", "Without a U, r²SCAN can turn an insulating sulfide or selenide with moments into a metal, as r²SCAN did GaV₄S₈ in our tests, though most such metals had no gap in HSE06 either.", "r²SCAN can give a metal moments that are too large, or that the real one lacks, and can choose the wrong order."], "caution": "The crystal's structure or ground state is in some doubt; see the notes after the results.", "structure": {"cell": {"a": 7.218, "c": 17.668}, "sites": [["Mg", "6c", 0, 0, 0.3758], ["Mn", "3a", 0, 0, 0], ["Cr", "9d", 0.5, 0, 0.5], ["S", "6c", 0, 0, 0.2378], ["S", "18h", 0.1513, 0.8487, 0.0893]], "relaxed_in": "r²SCAN", "starting_structure": "a calculated one from the Materials Project"}, "values": {"mean_charges_e": {"Mg": 1.67, "Mn": 1.36, "Cr": 1.44, "S": -1.13}, "mean_basin_volumes_Å3": {"Mg": 6.4, "Mn": 10.2, "Cr": 9.8, "S": 26.7}}, "ground_state": {"method": "r²SCAN", "program": "our DFT code", "energy_above_hull_meV_per_atom": 26, "magnetic_order": "ferromagnetic"}, "notes_on_the_results": {"notes": ["The remaining notes are on the crystal's structure and ground state.", "The Mn ions lie on a symmetry axis and, by a rough count from the net moment, may have their d level partly filled, and no run started from a Jahn–Teller distortion that alternates from ion to ion. So r²SCAN could have missed a gap that needs such a distortion, or an order of the orbitals or charges."]}, "run_times": {"this_property": ["Our DFT code, r²SCAN single point with Bader charges (14 atoms, 7×7×7 k-mesh, spin-polarised): 37 s on 16 vCPUs (AMD EPYC)."]}}